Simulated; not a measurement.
{"series": "Exchange of hydroxide, oxide or water for HF, to give W(VI) with 6 × fluoride, at a net charge of q", "what_changes": "the net charge q, by protons", "about": "These values are gathered from the members' own records, and the series may have further members that aren't given here. A pair of members is compared in the methods that have both. The methods disagree on it if two put it in opposite orders, each by more than any stated margin, and it's otherwise too close to tell if one is within that margin. Signs are counted likewise. A percentage is null where the mean size is within the margin. Agreement between methods doesn't show that they're right.", "quantities": [{"quantity": "log₁₀ K of exchange, with no outer waters", "methods_and_checks": ["Single points in def2-TZVPD and SMD water, with any CCSD(T) in a local approximation (DLPNO) and near its basis limit, on B3LYP-D4's structures and vibrations of the lowest forms that a learned potential proposed, at 25 °C. Each species' form was chosen by ωB97M-V, allowing for outer waters, and so needn't be its lowest without them, or in another method. We found too few measured constants of this sort to check it. As a rough guide, this is the check of our binding constants. Against 553 binding constants that were measured, or follow from measured constants, ωB97M-V's values with no outer waters were 9.3 powers of ten off on average (185% of their mean size), with a mean error of +9.3.", "The local approximation can err more for a metal's oxo ions than for other species. On seven such reactions it was within 0.04 eV of canonical CCSD(T) for four, and off by 1.0, 2.2 and 2.3 powers of ten for the rest, the last being for HMnO₄'s pKa with no outer waters, which it puts at −2.0 against the canonical −4.3 (about 50% off)."], "members": [{"member": "q = 0", "note": "[WF₅(OH)] + HF ⇌ [WF₆(H₂O)]. Its record lists a doubt.", "ωB97M-V": -4.1, "PBE0-D3(BJ)": -5.3, "r²SCAN-D4": -2.6, "LC-ωPBE-D3(BJ)": -5.6, "CCSD(T)": -5.1}, {"member": "q = −1", "note": "[WOF₅]⁻ + HF ⇌ [WF₆(OH)]⁻.", "ωB97M-V": -11.9, "PBE0-D3(BJ)": -12.3, "r²SCAN-D4": -8.7, "LC-ωPBE-D3(BJ)": -13.0}, {"member": "q = −2", "note": "[WOF₅(OH)]²⁻ + HF ⇌ [WOF₆]²⁻ + H₂O.", "ωB97M-V": 7.5, "PBE0-D3(BJ)": 7.1, "r²SCAN-D4": 7.8, "LC-ωPBE-D3(BJ)": 7.9, "CCSD(T)": 6.8}]}, {"quantity": "the product's shortest bond from the centre to that ligand, in Å", "methods_and_checks": ["B3LYP-D4 in C-PCM water, with no outer waters. Each species' form was chosen by ωB97M-V, allowing for outer waters, and so needn't be its lowest without them, or in another method."], "members": [{"member": "q = 0", "note": "In [WF₆(H₂O)].", "B3LYP-D4": 1.871}, {"member": "q = −1", "note": "In [WF₆(OH)]⁻.", "B3LYP-D4": 1.914}, {"member": "q = −2", "note": "In [WOF₆]²⁻.", "B3LYP-D4": 1.976}]}]}